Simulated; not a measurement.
{"property": "formation energy and charge levels of a defect in a 2D semiconductor or insulator", "host": "monolayer InSe (GaSe type)", "formula": "InSe", "defect": "Cd on a site of In beside an adatom of H", "symbol": "Cd_In–H_ad", "series": ["Atoms on a site of In, beside an adatom of H, in monolayer InSe, with what is put in changing", "Monolayers with Cd on the site of a cation beside H as an adatom, with the host changing"], "method": "Plane-wave PAW DFT in our DFT code, on a free-standing monolayer that repeats only in its plane, with no symmetry and no vibrations. r²SCAN+rVV10 made 109 rough relaxations in a cell of 36 sites at one k-point, from different sites, remade bonds, random moves and net spins, and from the lowest neutral shapes among 120 relaxations in a learned potential. The search had no starts from the learned potential PET-MAD. In 3,051 other cases its starts gave a neutral form over 0.1 eV (4% of a typical gap) below the other first starts' in 1.0%, and such a form of another defect in 2.4%. That test covered only neutral states. r²SCAN+rVV10 relaxed the lowest few at each charge in the main cell of 144 sites at Γ, and HSE06, which has no dispersion here, relaxed the lowest few of those, and each charge's shape at the next. r²SCAN+rVV10 also tried HSE06's lowest. rev-vdW-DF2 relaxed only r²SCAN+rVV10's lowest, or failing that HSE06's. Each of these three functionals has its own lattice, which is held. Forces were brought under 0.025 eV/Å. The charges from −2 to +2 were tried. The screened hybrid is a single point on HSE06's structure. It is r²SCAN with a share of exact exchange that follows the sheet's calculated screening, from 14% at short range to 100% at long range. Spin–orbit coupling is only in the values that name it, which are single points with any moment along the normal. Each listed charge's lowest state in the main cell was tested by our DFT code's search for lower electronic states. A charged cell is corrected to a lone defect by our own form of the dielectric-slab correction (after Komsa and others, Phys. Rev. X 4, 031044), with r²SCAN+rVV10's static polarisabilities and the far atoms' potentials.", "lab_check_and_known_error": "This kind missed its lab check for levels, sites and ionisation energies, and passed it for the type of doping. The levels were measured by tunnelling in Mo and W dichalcogenides on substrates, while these sheets are free, and are themselves uncertain by 0.1 to 0.35 eV. With spin–orbit shifts added, HSE06's one-electron levels missed 21 measured depths by 0.30 eV on average (14% of the gap, against a mark of 10%), mostly by being shallower, and ordered 87% of clearly different pairs rightly. Its charge transition levels missed 12 by 0.29 eV (15%), the screened hybrid's by 0.27 (14%), and both ordered only 55% rightly. HSE06 had the measured type of doping in 24 of 26 cases, and the site, shape or spin in 10 of 14, some of them measured on thicker crystals, and two hosts' ionisation energies missed by 3% on average. Before doubtful measurements were set aside those were 25 of 29, 10 of 15 and, for three hosts, 6%. No formation energy was checked against a measurement. In r²SCAN+rVV10, and mostly in Mo and W dichalcogenides, a cell about twice as large moved formation energies and levels by 0.02 eV on average (under 1% of the mean energy or gap), though a shallow carrier's can move by 0.2. In that functional VASP repeated 49 formation energies to 0.02 eV on average (0.7% of their mean size), and 99 levels to under 0.01 eV (0.3% of the gap). In 59 cases from across this kind, a search with three times the starts found an HSE06 state that was over 0.1 eV lower (4% of a typical gap) at 10 of 195 charges, by up to 0.85 eV, though at none in a Mo or W dichalcogenide.", "definitions": "A defect counts as named while its guests stay near their sites and no other atom leaves its own by most of a bond. Other defects of the same atoms, such as swaps, weren't searched in full. Charge transition levels are thermodynamic, between the lowest shapes and spins found at each charge, and include the weakly screened energy of charging a sheet in vacuum. Of the band gaps, only the screened hybrid's and G₀W₀'s have that energy too, so a level just beyond another method's edge (a negative depth) can be inside a free sheet's gap. The screened hybrid's depths can be a few tenths of an eV too large, as its gap is mostly wider than G₀W₀'s and lacks spin–orbit coupling. A substrate or a dielectric would narrow the gap, and make donors and acceptors shallower. A carrier spreads over the cell if its mean weight on the outer half of the atoms is over 60% of that on all. A charge that is only such a carrier isn't counted, and a method that doesn't hold a charge has no value for its levels. A defect that is positive at mid-gap acts as a donor, and one that is negative as an acceptor, while a neutral one may still be a deep trap. There two charges are given where a level lies within 0.1 eV, and a neutral defect's spread carrier counts as given up. The screening length is 2π times the in-plane polarisability. One-electron levels are Kohn–Sham eigenvalues above that method's valence band, aligned by the far atoms with no charge correction. They're among the ten bands on either side of the last filled one, less those that spread over the cell. Without spin or spin–orbit coupling each holds two electrons. HSE06's solid reservoirs have r²SCAN+rVV10's cells, which are scaled to its own minimum unless they hold layers, chains or molecules. In a limit that is rich in one of the host's elements, the monolayer sets the other's, and no further compound is considered. A method in which the monolayer is unstable against its elements has no such limits. Heights count from the bent sheet, and nearest atoms are in Å from the defect's middle, with z along the normal. Moments are Hirshfeld's. A small v is a vacancy.", "notes": ["In HSE06 and r²SCAN+rVV10 neutral Cd_In–H_ad is metastable, since the same atoms are lower as another defect, which is described at the end. No barrier between them was calculated, and no other neutral value is of that form.", "Cd_In–H_ad(-2) ended with another shape in rev-vdW-DF2 than it started with.", "In the screened hybrid the charge +2 isn't listed as stable, since it's the lowest only at Fermi levels where the perfect sheet itself traps carriers, or within 0.05 eV of those.", "In HSE06 the charge +1 is stable over less than 0.15 eV, which is within the method's error.", "In the screened hybrid the charge -1 is stable over less than 0.15 eV, which is within the method's error."], "host_values": {"lattice_constants_Å": {"HSE06": [4.039], "r²SCAN+rVV10": [4.007], "rev-vdW-DF2": [4.049]}, "bonds_in_HSE06_Å": {"In–Se": [2.65], "In–In": [2.8]}, "band_gap_eV": {"HSE06": 2.27, "screened hybrid": 3.18, "r²SCAN+rVV10": 2.07, "rev-vdW-DF2": 1.46, "r²SCAN+rVV10 with spin–orbit coupling": 2.05, "G₀W₀ from r²SCAN, on HSE06's structure": 3.02}, "valence_band_from_the_vacuum_eV": {"HSE06": -6.43, "screened hybrid": -6.95, "r²SCAN+rVV10": -6.27, "rev-vdW-DF2": -6.16, "r²SCAN+rVV10 with spin–orbit coupling": -6.24}, "static_screening_length_in_r²SCAN+rVV10_Å": 40.1, "carriers_trapped_by_the_perfect_sheet": {"about": "In the same cells and methods, the sheet with no defect was searched for a pair of holes or of electrons that traps itself, from joined atoms and broken bonds, and in HSE06 for a single carrier, from a few distortions. A positive depth means that they are lower trapped than in the band, and a negative one that the state is metastable. No barrier to trapping was calculated, and none of this was checked against a measurement.", "states": [{"carriers": "a hole", "structure_in_HSE06": "No bond is made or broken. The largest moment is 0.09 μB, on Se.", "transition": "(+1/0)", "above_the_valence_band_eV": {"HSE06": -0.24, "screened hybrid": 0.2}}, {"carriers": "two holes", "structure_in_HSE06": "One In lies 1.09 Å outwards from a site of In, with 3 Se at 2.52 Å. One In lies 1.09 Å outwards from a site of In, with 3 Se at 2.52 Å. Those two sites are 2.80 Å apart, one above the other.", "transition": "(+2/0)", "above_the_valence_band_eV": {"HSE06": -0.41, "screened hybrid": -0.05, "r²SCAN+rVV10": -0.74}}]}, "formation_energy_eV_per_formula_unit": {"HSE06": -1.29, "r²SCAN+rVV10": -1.2, "rev-vdW-DF2": -0.89}}, "formation_energy_when_neutral_eV": {"caution": "Some of these results are doubtful; see the notes after them.", "from hcp Cd, H₂ gas and solid In (I4/mmm)": {"HSE06": 0.89, "r²SCAN+rVV10": 1.0, "rev-vdW-DF2": 0.84}, "on the two limits": "They are lower bounds, since a guest's own compounds with the host's elements may form first, which can raise them by several eV.", "In-rich, with Cd from hcp Cd and H from H₂ gas": {"HSE06": 0.89, "r²SCAN+rVV10": 1.0, "rev-vdW-DF2": 0.84}, "Se-rich, with Cd from hcp Cd and H from H₂ gas": {"HSE06": -0.4, "r²SCAN+rVV10": -0.2, "rev-vdW-DF2": -0.05}, "notes_on_the_results": {"caution": ["At the charge 0 the same atoms were 0.4 eV lower as another defect, in HSE06, which isn't counted."]}}, "energy_to_part_it_into_its_two_neutral_defects_eV": {"HSE06": 1.83, "r²SCAN+rVV10": 1.78, "rev-vdW-DF2": 1.59}, "charge_with_the_Fermi_level_at_mid_gap": {"HSE06": "0", "screened hybrid": "0", "r²SCAN+rVV10": "0", "rev-vdW-DF2": "0"}, "charges_stable_within_the_gap": {"HSE06": [1, 0], "screened hybrid": [1, 0, -1]}, "charge_transition_levels": [{"transition": "(+2/+1)", "from_the_vacuum_eV": {"HSE06": -6.64, "screened hybrid": -6.89, "r²SCAN+rVV10": -6.98, "rev-vdW-DF2": -6.91, "r²SCAN+rVV10 with spin–orbit coupling": -6.99}, "above_the_valence_band_eV": {"HSE06": -0.2, "screened hybrid": 0.06, "r²SCAN+rVV10": -0.71, "rev-vdW-DF2": -0.75, "r²SCAN+rVV10 with spin–orbit coupling": -0.75}, "below_the_conduction_band_eV": {"HSE06": 2.47, "screened hybrid": 3.12, "r²SCAN+rVV10": 2.78, "rev-vdW-DF2": 2.21, "r²SCAN+rVV10 with spin–orbit coupling": 2.79}, "notes_on_the_results": {"caution": ["In HSE06 and the screened hybrid the perfect sheet's own level for trapped holes is deeper than this one or within 0.2 eV of it, so in this step the defect holds them little better, if at all."]}}, {"transition": "(+1/0)", "caution": "Some of these results are doubtful; see the notes after them.", "from_the_vacuum_eV": {"HSE06": -6.38, "screened hybrid": -6.44, "r²SCAN+rVV10": -6.4, "rev-vdW-DF2": -6.36, "r²SCAN+rVV10 with spin–orbit coupling": -6.39}, "above_the_valence_band_eV": {"HSE06": 0.06, "screened hybrid": 0.5, "r²SCAN+rVV10": -0.13, "rev-vdW-DF2": -0.2, "r²SCAN+rVV10 with spin–orbit coupling": -0.15}, "below_the_conduction_band_eV": {"HSE06": 2.21, "screened hybrid": 2.67, "r²SCAN+rVV10": 2.2, "rev-vdW-DF2": 1.66, "r²SCAN+rVV10 with spin–orbit coupling": 2.2}, "notes_on_the_results": {"caution": ["At the charge 0 the same atoms were 0.4 eV lower as another defect, in HSE06, which isn't counted."]}}, {"transition": "(0/-1)", "caution": "Some of these results are doubtful; see the notes after them.", "from_the_vacuum_eV": {"HSE06": -3.74, "screened hybrid": -3.8, "r²SCAN+rVV10": -3.82, "r²SCAN+rVV10 with spin–orbit coupling": -3.81}, "above_the_valence_band_eV": {"HSE06": 2.69, "screened hybrid": 3.14, "r²SCAN+rVV10": 2.45, "r²SCAN+rVV10 with spin–orbit coupling": 2.43}, "below_the_conduction_band_eV": {"HSE06": -0.42, "screened hybrid": 0.04, "r²SCAN+rVV10": -0.38, "r²SCAN+rVV10 with spin–orbit coupling": -0.38}, "notes_on_the_results": {"caution": ["At the charge -1 the carrier is lower when spread over the cell in HSE06, where a higher state that holds it is counted. At the charge 0 the same atoms were 0.4 eV lower as another defect, in HSE06, which isn't counted. At the charge -1 the same atoms were 0.3 eV lower as another defect, in r²SCAN+rVV10's rough search, which isn't counted."]}}, {"transition": "(-1/-2)", "caution": "Some of these results are doubtful; see the notes after them.", "from_the_vacuum_eV": {"HSE06": -3.57, "screened hybrid": -3.58, "r²SCAN+rVV10": -3.62, "r²SCAN+rVV10 with spin–orbit coupling": -3.61}, "above_the_valence_band_eV": {"HSE06": 2.86, "screened hybrid": 3.37, "r²SCAN+rVV10": 2.65, "r²SCAN+rVV10 with spin–orbit coupling": 2.63}, "below_the_conduction_band_eV": {"HSE06": -0.59, "screened hybrid": -0.19, "r²SCAN+rVV10": -0.58, "r²SCAN+rVV10 with spin–orbit coupling": -0.58}, "notes_on_the_results": {"caution": ["At the charge -1 the carrier is lower when spread over the cell in HSE06, where a higher state that holds it is counted. At the charge -1 the same atoms were 0.3 eV lower as another defect, in r²SCAN+rVV10's rough search, which isn't counted. At the charge -2 the same atoms were 0.7 eV lower as another defect, in r²SCAN+rVV10's rough search, which isn't counted."]}}], "agreement_of_the_methods": "HSE06, r²SCAN+rVV10 and rev-vdW-DF2 agree on the sign of the formation energy from the elements, and span 0.16 eV, or 16% of the largest. HSE06, screened hybrid, r²SCAN+rVV10 and rev-vdW-DF2 agree on its charge at mid-gap. From the vacuum, the 4 functionals' (+2/+1) levels span 0.34 eV, or 15% of HSE06's gap. From the vacuum, the 4 functionals' (+1/0) levels span 0.08 eV, or 4% of HSE06's gap. From the vacuum, the 3 functionals' (0/-1) levels span 0.08 eV, or 4% of HSE06's gap. From the vacuum, the 3 functionals' (-1/-2) levels span 0.05 eV, or 2% of HSE06's gap.", "states": [{"charge": 2, "method": "HSE06", "net_spin_μB": 0, "structure": "One Cd lies 1.32 Å outwards and 0.35 Å sideways from a site of In, with 3 Se at 2.51 (×2) and 2.74 Å. From it, that site's other neighbours are 1 In at 5.12 Å. One H lies 1.12 Å beyond the sheet's outer plane of atoms, leaning from its nearest atom, with 1 Se at 1.47 Å. The Cd and the H are 3.32 Å apart.", "Bader_charges_e": ["Cd +0.77", "H -0.01"], "one_electron_levels_in_the_gap_eV": {"HSE06": ["2.01: empty, 56% on Se, 43% on In", "2.23: empty, 47% on Se, 44% on In, 8% on Cd"], "r²SCAN+rVV10 with spin–orbit coupling": ["1.58 (×2): empty", "1.85 (×2): empty"]}, "charge_correction_eV": 2.81, "nearest_atoms": ["Cd 1.01 0.58 2.66", "H -1.73 -0.99 3.69", "Se -1.34 -0.77 2.29", "Se 0.69 3.06 2.86", "Se 3.00 -0.94 2.86", "In -3.59 0.57 1.32", "In -1.30 -3.39 1.33", "Se -5.38 -0.76 2.65", "Se -3.35 -4.28 2.66", "In 0.74 0.42 -2.45", "In 4.84 0.42 1.50", "In 2.78 3.98 1.50"]}, {"charge": 1, "method": "HSE06", "net_spin_μB": 1, "structure": "One Cd lies 0.15 Å outwards and 0.30 Å sideways from a site of In, with 3 Se at 2.58 (×2) and 2.77 Å and 1 In at 3.01 Å. One H lies 1.01 Å beyond the sheet's outer plane of atoms, in line with a site of Se along the normal, with 1 Se at 1.47 Å. The Cd and the H are 3.48 Å apart.", "largest_moments_μB": ["In 0.26", "Cd 0.17", "Se 0.12", "Se 0.12", "Se 0.09", "Se 0.08", "Se 0.08"], "Bader_charges_e": ["Cd +0.59", "H -0.01"], "one_electron_levels_in_the_gap_eV": {"HSE06": ["0.82: down, empty, 50% on Se, 30% on In, 18% on Cd"], "r²SCAN+rVV10 with spin–orbit coupling": ["0.32: empty"]}, "charge_correction_eV": 0.7, "nearest_atoms": ["Cd 0.00 -1.39 1.54", "H 0.00 1.39 3.63", "Se 0.00 1.31 2.16", "Se 2.14 -2.31 2.64", "Se -2.14 -2.31 2.64", "In 0.00 -1.15 -1.45", "In -2.30 2.58 1.33", "In 2.30 2.58 1.33", "In 2.06 -4.66 1.44", "In -2.06 -4.66 1.44", "Se -2.04 4.79 2.68", "Se 2.04 4.79 2.68"], "next_states_found": [{"higher_by_eV": {"HSE06": 0.2}, "net_spin_μB": 1, "structure": "One Cd lies 0.31 Å outwards and 0.05 Å sideways from a site of In, with 3 Se at 2.60 (×2) and 2.62 Å and 1 In at 3.03 Å. One H lies 0.99 Å beyond the sheet's outer plane of atoms, in line with a site of Se along the normal, with 1 Se at 1.47 Å. The Cd and the H are 5.83 Å apart."}, {"higher_by_eV": {"HSE06": 0.8}, "net_spin_μB": 1, "structure": "One In lies 1.96 Å outwards and 0.05 Å sideways from a site of In, with 3 Se at 2.65 (×2) and 2.68 Å. One Cd lies 1.16 Å outwards and 0.34 Å sideways from a site of In, with 3 Se at 2.51 (×2) and 2.73 Å. One H lies 1.04 Å beyond the sheet's outer plane of atoms, leaning from its nearest atom, with 1 Se at 1.47 Å. The two sites are 2.80 Å apart, one above the other. The Cd and the H are 3.30 Å apart."}]}, {"charge": 0, "method": "HSE06", "net_spin_μB": 0, "structure": "One Cd lies 0.35 Å sideways from a site of In, with 3 Se at 2.64 (×2) and 2.86 Å and 1 In at 2.75 Å. One H lies 1.13 Å beyond the sheet's outer plane of atoms, leaning from its nearest atom, with 1 Se at 1.47 Å. The Cd and the H are 3.84 Å apart.", "Bader_charges_e": ["Cd +0.50", "H -0.03"], "one_electron_levels_in_the_gap_eV": {"HSE06": ["0.10: filled, 62% on Se, 28% on In, 9% on Cd"], "r²SCAN+rVV10 with spin–orbit coupling": ["0.10 (×2): filled"]}, "nearest_atoms": ["Cd 0.00 -1.54 1.46", "H 0.00 1.54 3.75", "Se 0.00 1.18 2.32", "Se 2.11 -2.42 2.79", "Se -2.11 -2.42 2.79", "In 0.00 -1.24 -1.27", "In 2.20 2.43 1.31", "In -2.21 2.43 1.32", "In 2.05 -4.68 1.45", "In -2.05 -4.68 1.45", "Se 2.03 4.68 2.66", "Se -2.04 4.68 2.66", "In -4.00 -1.23 1.43", "In 4.00 -1.23 1.43"], "next_states_found": [{"higher_by_eV": {"HSE06": 0.14}, "net_spin_μB": 0, "structure": "One Cd lies 0.13 Å outwards and 0.05 Å sideways from a site of In, with 3 Se at 2.67 Å and 1 In at 2.78 Å. One H lies 1.13 Å beyond the sheet's outer plane of atoms, in line with a site of Se along the normal, with 1 Se at 1.47 Å. The Cd and the H are 5.87 Å apart."}]}, {"charge": -1, "method": "HSE06", "net_spin_μB": 1, "structure": "One Cd lies 0.12 Å outwards from a site of In, with 3 Se at 2.70 (×2) and 2.75 Å and 1 In at 2.77 Å. One H lies 1.32 Å beyond the sheet's outer plane of atoms, leaning from its nearest atom, with 1 Se at 1.49 Å. Of the host's atoms, these have drawn apart: In–Se from 2.65 to 3.20 Å. The Cd and the H are 3.27 Å apart.", "largest_moments_μB": ["In 0.35", "In 0.12", "Se 0.08", "Se 0.06", "Se 0.06", "H 0.06"], "Bader_charges_e": ["Cd +0.52", "H -0.07"], "one_electron_levels_in_the_gap_eV": {"HSE06": ["0.07: up, filled, 66% on Se, 34% on In", "0.25: up, filled, 60% on Se, 29% on In, 11% on Cd", "1.44: up, filled, 57% on In, 37% on Se, 6% on H", "0.08: down, filled, 66% on Se, 34% on In", "0.26: down, filled, 60% on Se, 29% on In, 11% on Cd"], "r²SCAN+rVV10 with spin–orbit coupling": ["0.07 (×2): filled", "0.25 (×2): filled", "1.34: filled", "1.98: empty"]}, "charge_correction_eV": 0.67, "nearest_atoms": ["Cd -0.67 -0.85 1.61", "H 0.67 0.85 4.06", "Se -0.39 1.40 3.17", "In -0.72 -0.76 -1.16", "Se -2.79 -2.01 2.77", "Se 1.42 -2.07 2.80", "Se 3.42 1.49 2.69", "In 1.30 2.62 1.54", "In -2.73 -4.27 1.47", "In -4.70 -0.83 1.43", "In 1.34 -4.30 1.47", "In 3.33 -0.88 1.49", "In -2.69 2.66 1.32"], "next_states_found": [{"higher_by_eV": {"HSE06": 0.1}, "net_spin_μB": 1, "structure": "One Cd lies 0.20 Å sideways from a site of In, with 3 Se at 2.67 (×2) and 2.79 Å and 1 In at 2.75 Å. One H lies 1.07 Å beyond the sheet's outer plane of atoms, in line with a site of Se along the normal, with 1 Se at 1.47 Å. The Cd and the H are 3.56 Å apart."}]}, {"charge": -2, "method": "HSE06", "net_spin_μB": 0, "structure": "One Cd lies 0.19 Å outwards and 0.05 Å sideways from a site of In, with 3 Se at 2.71 (×2) and 2.74 Å and 1 In at 2.80 Å. One H lies 1.55 Å beyond the sheet's outer plane of atoms, leaning from its nearest atom, with 1 Se at 1.49 Å. Of the host's atoms, these have drawn together: In–In from 4.04 to 3.16 Å. Of the host's atoms, these have drawn apart: In–Se from 2.65 to 3.38 Å. The sheet bends by 0.2 Å across the cell. The Cd and the H are 3.26 Å apart.", "Bader_charges_e": ["Cd +0.53", "H -0.10"], "one_electron_levels_in_the_gap_eV": {"HSE06": ["0.05 (×3): filled, 65% on Se, 35% on In", "0.24: filled, 64% on Se, 35% on In", "0.35: filled, 59% on Se, 30% on In, 11% on Cd", "1.38: filled, 56% on In, 40% on Se"], "r²SCAN+rVV10 with spin–orbit coupling": ["0.01 (×2): filled", "0.05 (×4): filled", "0.08 (×2): filled", "0.25 (×2): filled", "0.35 (×2): filled", "1.31 (×2): filled"]}, "charge_correction_eV": 2.71, "nearest_atoms": ["Cd -0.74 -0.62 1.73", "H 0.74 0.62 4.36", "Se -0.33 1.33 3.61", "In -0.81 -0.49 -1.06", "Se -2.90 -1.85 2.80", "Se 1.36 -1.94 2.82", "Se 3.21 1.73 2.66", "In 0.77 2.77 1.62", "In -2.38 2.88 1.41", "In -4.74 -0.59 1.43", "In 3.22 -0.64 1.52", "In -2.81 -4.09 1.48", "In 1.26 -4.14 1.46"]}], "lowest_neutral_shapes_of_the_search": [{"method": "r²SCAN+rVV10, roughly, in the small cell", "above_the_lowest_eV": 0.0, "net_spin_μB": 0, "structure": "One Cd lies 0.38 Å sideways from a site of In, with 3 Se at 2.63 (×2) and 2.84 Å and 1 In at 2.73 Å. One H lies 1.13 Å beyond the sheet's outer plane of atoms, leaning from its nearest atom, with 1 Se at 1.47 Å. The Cd and the H are 3.90 Å apart."}, {"method": "r²SCAN+rVV10, roughly, in the small cell", "above_the_lowest_eV": 0.19, "net_spin_μB": 0, "structure": "One Cd lies 0.07 Å outwards and 0.05 Å sideways from a site of In, with 3 Se at 2.66 Å and 1 In at 2.74 Å. One H lies 1.17 Å beyond the sheet's outer plane of atoms, in line with a site of Se along the normal, with 1 Se at 1.47 Å. The Cd and the H are 5.82 Å apart."}, {"method": "r²SCAN+rVV10, roughly, in the small cell", "above_the_lowest_eV": 0.21, "net_spin_μB": 0, "structure": "One Cd lies 0.22 Å inwards and 0.43 Å sideways from a site of In, with 2 Se at 2.65 Å and 1 In at 2.69 Å. From it, that site's other neighbours are 1 Se at 3.61 Å. One H lies 1.45 Å outwards and 1.22 Å sideways from a site of In, with 1 Se at 1.48 Å. The Cd and the H are 2.36 Å apart."}, {"method": "r²SCAN+rVV10, roughly, in the small cell", "above_the_lowest_eV": 0.47, "net_spin_μB": 0, "structure": "One Cd lies 0.32 Å outwards from a site of In, with 3 Se at 2.62 (×2) and 2.64 Å and 1 In at 2.76 Å. One H lies 0.30 Å beyond the sheet's outer plane of atoms, leaning from its nearest atom, with 1 Se at 1.48 Å. Of the host's atoms, these have drawn apart: In–Se from 2.64 to 3.67 Å. The Cd and the H are 4.84 Å apart."}], "the_same_neutral_atoms_as_another_defect": {"lower_by_eV": {"HSE06": 0.43, "r²SCAN+rVV10": 0.39}, "method": "HSE06", "net_spin_μB": 0, "structure": "One Cd lies 0.65 Å outwards from a site of In, with 1 H at 1.99 Å and 3 Se at 2.61 Å. From it, that site's other neighbours are 1 In at 3.79 Å. One H lies 1.34 Å inwards from a site of In, with 1 In at 1.79 Å and 1 Cd at 1.99 Å. The Cd and the H are 1.99 Å apart."}, "run_times": ["r²SCAN+rVV10 single point in our DFT code (36 atoms): 12 s on 4 vCPUs (AMD EPYC).", "r²SCAN+rVV10 rough relaxations of the search, up to eight in turn, in our DFT code, 18 runs (37 atoms): 58 to 2,637 s each on 4 vCPUs (AMD EPYC 9755).", "relaxations with a learned potential, and not DFT (37 atoms): 9 s on one shared H100.", "r²SCAN+rVV10 single point in our DFT code, 5 runs (144 to 145 atoms): 93 to 286 s each on 16 vCPUs (AMD EPYC, AMD EPYC 9755).", "r²SCAN+rVV10 relaxation in our DFT code, 10 runs (145 atoms): 316 to 945 s each on 16 vCPUs (AMD EPYC 9755, Intel Xeon 6975P-C).", "r²SCAN+rVV10 relaxation in our DFT code, in which at least one calculation stopped for want of memory, 6 runs (145 atoms): 214 to 376 s each on 16 vCPUs (AMD EPYC 9755).", "r²SCAN+rVV10 relaxation in our DFT code, 6 runs (145 atoms): 21 to 44 s each on one H100.", "HSE06 single point in our DFT code (144 atoms): 19 s on one H100.", "HSE06 relaxation in our DFT code, 19 runs (145 atoms): 21 to 58 s each on one H100.", "r²SCAN+rVV10 search for a lower electronic state in our DFT code, in which at least one calculation stopped for want of memory, 7 runs (145 atoms): 246 to 587 s each on 16 vCPUs (AMD EPYC 9755).", "r²SCAN+rVV10 search for a lower electronic state in our DFT code, 7 runs (145 atoms): 20 to 30 s each on one H100.", "HSE06 search for a lower electronic state in our DFT code, 7 runs (145 atoms): 69 to 99 s each on one H100.", "screened hybrid single point in our DFT code (144 atoms): 60 s on one H200.", "screened hybrid single point with a search for a lower electronic state in our DFT code, 5 runs (145 atoms): 105 to 249 s each on one H100.", "rev-vdW-DF2 single point in our DFT code (144 atoms): 96 s on 16 vCPUs (AMD EPYC).", "rev-vdW-DF2 relaxation with a search for a lower electronic state in our DFT code, 5 runs (145 atoms): 332 to 2,777 s each on 16 vCPUs (AMD EPYC 9755).", "r²SCAN+rVV10 spin–orbit single point in our DFT code (144 atoms): 19 s on one H200.", "r²SCAN+rVV10 spin–orbit single point with a search for a lower electronic state in our DFT code, 5 runs (145 atoms): 22 to 69 s each on one H100.", "r²SCAN+rVV10 single point in our DFT code, in which at least one calculation stopped for want of memory, 2 runs (145 atoms): 302 to 335 s each on 16 vCPUs (AMD EPYC 9755).", "r²SCAN+rVV10 single point in our DFT code, 2 runs (145 atoms): 15 to 16 s each on one H100."]}